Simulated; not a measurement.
{"formula": "Ba2InTaO6", "space_group": "Fm-3m", "property": "phonon spectrum", "method": {"name": "harmonic phonons by finite displacements in r²SCAN", "program": "The DFT code for the forces and phonopy 4.13 for the interpolation, with our own scripts for the force constants and sums", "known_error": "In our tests of r²SCAN on insulators without moments, the highest optical frequency at Γ, without any longitudinal shift, was typically 1.3% from the measured one (91 crystals) and the entropy at 298 K 1.2% (62), with nine in ten within about 6 and 4%, but one soft polar mode was 30% too low."}, "notes": ["The force constants are from frozen waves at 8 distinct wavevectors, on a superlattice that is at least 23 Å across.", "The LO–TO splitting is from Born charges and ε∞ found by perturbation theory with r²SCAN.", "The sums over the modes are given whether or not the crystal survives to each temperature, and leave out anharmonicity and thermal expansion.", "An instability between the calculated wavevectors could be missed, as could a weak one to a uniform strain.", "The Debye temperature is that of a Debye spectrum with the same mean frequency, and can lie far from the usual one, which rests on the sound waves.", "The dispersion's lines are in the reciprocal axes of the conventional cell, and run from Γ up to the wave that doubles the primitive cell. At ζ = 0 the longitudinal modes have their shift for that direction.", "The values leave out spin–orbit coupling.", "The remaining notes are on the crystal's structure and ground state.", "In a wide-gap oxide of Ti, V, Nb, Ta, Mo or W, the gap in r²SCAN is typically 0 to 15% below the measured edge of absorption, by our tests."], "structure": {"cell": {"a": 8.305}, "sites": [["Ba", "8c", 0.25, 0.25, 0.25], ["In", "4a", 0, 0, 0], ["Ta", "4b", 0.5, 0.5, 0.5], ["O", "24e", 0.2604, 0, 0]], "relaxed_in": "r²SCAN", "starting_structure": "a calculated one from the Materials Project"}, "values": {"has_imaginary_modes": false, "highest_frequency_cm-1": 817, "optical_frequencies_at_gamma_cm-1": [68, 68, 68, 109, 109, 109, 115, 115, 115, 215, 215, 215, 230, 230, 230, 256, 256, 256, 386, 386, 386, 555, 555, 574, 574, 574, 817], "frequencies_at_zone_boundary_cm-1": {"L": [82, 82, 89, 91, 91, 104, 137, 137, 151, 155, 155, 170, 195, 200, 212, 212, 251, 251, 305, 305, 361, 361, 405, 422, 494, 494, 611, 611, 736, 803], "X": [86, 88, 88, 88, 88, 105, 108, 108, 125, 140, 197, 205, 205, 231, 231, 241, 241, 265, 325, 325, 339, 339, 419, 426, 559, 564, 564, 566, 719, 795]}, "dispersion_cm-1": {"(ζ, 0, 0)": {"ζ = 0": [0, 0, 0, 68, 68, 68, 109, 109, 109, 115, 115, 132, 215, 215, 230, 230, 230, 235, 256, 256, 386, 386, 386, 406, 555, 555, 574, 574, 707, 817], "ζ = 1/2": [59, 59, 89, 98, 99, 99, 103, 114, 114, 148, 148, 161, 191, 220, 220, 242, 242, 249, 282, 282, 372, 372, 407, 411, 556, 557, 569, 569, 714, 809], "ζ = 1": [86, 88, 88, 88, 88, 105, 108, 108, 125, 140, 197, 205, 205, 231, 231, 241, 241, 265, 325, 325, 339, 339, 419, 426, 559, 564, 564, 566, 719, 795]}, "(ζ, ζ, 0)": {"ζ = 0": [0, 0, 0, 68, 68, 68, 109, 109, 109, 115, 115, 132, 215, 215, 230, 230, 230, 235, 256, 256, 386, 386, 386, 406, 555, 555, 574, 574, 707, 817], "ζ = 1/2": [74, 75, 88, 94, 99, 111, 118, 137, 147, 153, 157, 159, 197, 199, 225, 228, 258, 282, 284, 296, 353, 367, 411, 418, 494, 558, 567, 611, 729, 802], "ζ = 1": [86, 88, 88, 88, 88, 105, 108, 108, 125, 140, 197, 205, 205, 231, 231, 241, 241, 265, 325, 325, 339, 339, 419, 426, 559, 564, 564, 566, 719, 795]}, "(ζ, ζ, ζ)": {"ζ = 0": [0, 0, 0, 68, 68, 68, 109, 109, 109, 115, 115, 132, 215, 215, 230, 230, 230, 235, 256, 256, 386, 386, 386, 406, 555, 555, 574, 574, 707, 817], "ζ = 1/4": [54, 54, 95, 98, 103, 103, 109, 121, 121, 125, 125, 127, 214, 214, 218, 226, 247, 247, 271, 271, 378, 378, 396, 415, 518, 518, 599, 599, 720, 811], "ζ = 1/2": [82, 82, 89, 91, 91, 104, 137, 137, 151, 155, 155, 170, 195, 200, 212, 212, 251, 251, 305, 305, 361, 361, 405, 422, 494, 494, 611, 611, 736, 803]}}, "density_of_states": {"bin_width_cm-1": 50, "percent_of_modes": [0, 16, 16, 10, 11, 9, 6, 5, 6, 1, 5, 6, 2, 0, 3, 2, 2]}, "mean_frequency_cm-1": 289, "mean_frequency_by_element_cm-1": {"Ba": 102, "In": 188, "Ta": 184, "O": 386}, "debye_temperature_of_the_mean_frequency_K": 555, "widest_gap_cm-1": 96, "branch_groups": [{"branches": 24, "range_cm-1": [0, 426], "kinetic_energy_percent": {"O": 50, "Ba": 25, "In": 12, "Ta": 12}}, {"branches": 4, "range_cm-1": [494, 611], "kinetic_energy_percent": {"O": 99}}, {"branches": 1, "range_cm-1": [707, 736], "kinetic_energy_percent": {"O": 97}}, {"branches": 1, "range_cm-1": [793, 817], "kinetic_energy_percent": {"O": 99}}], "zero_point_energy_meV_per_atom": 53.8, "vibrational_free_energy_meV_per_atom": {"50 K": 53, "100 K": 51, "200 K": 38, "298 K": 16, "600 K": -89, "1000 K": -285}, "vibrational_entropy_J_per_K_mol_atoms": {"50 K": 2.1, "100 K": 7.5, "200 K": 17.5, "298 K": 25.1, "600 K": 40.7, "1000 K": 53.0}, "isochoric_heat_capacity_J_per_K_mol_atoms": {"50 K": 4.8, "100 K": 11.0, "200 K": 17.5, "298 K": 20.6, "600 K": 23.6, "1000 K": 24.4}, "isochoric_specific_heat_at_298_K_J_per_g_K": 0.309, "mean_on_site_force_constant_N_per_m": {"Ba": 99, "In": 273, "Ta": 486, "O": 176}, "rms_displacement_along_one_axis_at_298_K_Å": {"Ba": 0.08, "In": 0.055, "Ta": 0.053, "O": 0.093}, "rms_displacement_along_one_axis_at_0_K_Å": {"Ba": 0.036, "In": 0.03, "Ta": 0.026, "O": 0.061}}, "ground_state": {"method": "r²SCAN", "program": "dft", "energy_above_hull_meV_per_atom": 0, "magnetic_order": "none"}, "notes_on_the_results": {"notes": ["The optical frequencies at Γ are without the shift of the longitudinal modes, which takes none above the highest.", "The zone's boundary is listed only where a wave doubles the cell. The softest mode there has 78% of its kinetic energy on Ba and 19% on Ta, and moves the atoms mostly across the wavevector. Ba moves furthest."]}, "run_times": {"this_property": ["r²SCAN single point, 13 runs: from 6 s (10 atoms, 4×4×4 k-mesh) to 54 s (20 atoms, 32 k-points) on 4 vCPUs (AMD EPYC), summing to 6.9 min.", "r²SCAN single point, 25 runs (40 atoms, 16 k-points): 12 to 21 s each on 16 vCPUs (AMD EPYC), summing to 6.5 min.", "r²SCAN DFPT permittivity and Born charges with their ground state (10 atoms, 4×4×4 k-mesh, further k-points of its own for the field's response): 34 s on 4 vCPUs (AMD EPYC).", "phonopy, phonon spectrum and thermal properties from given force constants (10 atoms): 2 s on 4 vCPUs (Intel Xeon).", "phonopy, phonon density of states from given force constants (10 atoms): 2 s on 4 vCPUs (Intel Xeon).", "phonopy, phonon dispersion from given force constants (10 atoms): 1 s on 4 vCPUs (Intel Xeon).", "Together these used 2.2 vCPU-hours."]}}